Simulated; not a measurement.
{"material": "amorphous Si₀.₇Zr₀.₃O₂ on Ge", "family": "amorphous insulators on silicon, germanium and other cubic channels", "design": {"channel": "Ge", "host": "Si", "guest": "Zr", "share": 0.3, "nitrogen": 0}, "what": "one cell of amorphous Si₀.₇Zr₀.₃O₂", "formula": "Zr11O74Si26", "method": "Quenched from the melt with the learned potential PET-MAD, which also gave the vibrations, and relaxed with its cell in r²SCAN (our DFT code). The gap with vibrations is from one snapshot, so its difference from the gap at rest is noisy. A gap is at Γ. It passes over one filled level for every 20 anions, and up to as many empty ones that are spread over fewer than ten atoms. The optical permittivity is from r²SCAN in VASP.", "check_against_measurements": {"summary": "This method failed its check, against internal photoemission from one group on 12 channels and photoemission from seven groups on silicon. Between channels, a change in the insulator's conduction edge over the channel's valence edge was 0.68 eV off (root mean square), where 0.5 was allowed and predicting no change gives 0.70. A change of insulator was 0.69 eV off for electrons, against 0.64, and 0.87 for holes, against 0.92. Without silica, both were about twice as far off as predicting no change. Against internal photoemission, the conduction edges of insulators other than silica lay 0.5 eV too low on silicon, on average, and 0.5 eV too high on germanium. Barriers for holes were 0.7 eV too high on average, and Al₂O₃'s and HfO₂'s on silicon 0.9 to 2.3 eV too high. Nine of the alloy channels weren't compared, SiGe among them. The channel's gap, which the barrier for electrons subtracts, is unchecked, as are the density, the permittivity and the bonds.", "properties": {}}, "caveats": ["By our own rule, a cell is partly crystallised if its cations' strongest Bragg peak is over half a perfect crystal's. Glassy ones have 0.15 to 0.4 of it, and some lie between.", "The hybrid's gaps of these glasses can miss those of real films by about 2 eV either way. Silica's is 9.9 eV against a measured 8.9 (Afanas'ev and Stesmans, 2000)."], "quench_ps": 13.8, "partly_crystallised": false, "density_g_cm3": 2.992, "optical_permittivity_zz": 2.663, "gap_ev": {"r2scan": 5.127, "hse06": 6.327, "dielectric_dependent_pbe0": 8.408, "dielectric_dependent_pbe0_with_vibrations": 8.42}, "cations": {"Si": {"anions_around": 4.0, "median_bond_angstrom": 1.625}, "Zr": {"anions_around": 5.545, "median_bond_angstrom": 2.08}}, "largest_force_left_ev_angstrom": 0.044, "structure_from_learned_potential": {"lattice_angstrom": [[11.749, 0.0, 0.0], [0.0, 11.749, 0.0], [0.0, 0.0, 11.749]], "sites_fractional": [["Si", 0.1396, 0.3535, 0.2882], ["O", 0.8676, 0.818, 0.7228], ["Zr", 0.2725, 0.6887, 0.1352], ["O", 0.7409, 0.0756, 0.7099], ["O", 0.085, 0.2947, 0.1759], ["Si", 0.4833, 0.889, 0.6997], ["Si", 0.7429, 0.3397, 0.212], ["O", 0.039, 0.1868, 0.9943], ["O", 0.6695, 0.2451, 0.2786], ["O", 0.8953, 0.8911, 0.3138], ["O", 0.4334, 0.3363, 0.6689], ["Si", 0.3811, 0.3589, 0.2682], ["Zr", 0.2509, 0.3188, 0.7238], ["O", 0.6751, 0.9055, 0.4869], ["O", 0.1304, 0.3969, 0.9824], ["O", 0.1369, 0.1805, 0.7474], ["O", 0.4584, 0.9686, 0.5875], ["O", 0.8679, 0.5674, 0.124], ["O", 0.4037, 0.3605, 0.4027], ["Si", 0.5085, 0.5685, 0.2324], ["O", 0.3, 0.8511, 0.1221], ["O", 0.34, 0.4043, 0.8571], ["Si", 0.2667, 0.9786, 0.0892], ["Si", 0.7104, 0.5393, 0.3795], ["O", 0.6588, 0.2651, 0.7942], ["O", 0.1177, 0.72, 0.0481], ["O", 0.852, 0.2777, 0.1592], ["O", 0.8962, 0.9699, 0.5243], ["O", 0.2148, 0.9736, 0.6647], ["O", 0.4798, 0.9022, 0.3754], ["Si", 0.8042, 0.9072, 0.212], ["Zr", 0.4969, 0.4072, 0.5295], ["O", 0.3571, 0.1856, 0.7965], ["O", 0.4799, 0.2312, 0.9951], ["O", 0.1028, 0.5979, 0.8651], ["Si", 0.0529, 0.7111, 0.9314], ["Si", 0.6074, 0.9559, 0.3799], ["O", 0.2568, 0.6246, 0.6679], ["Zr", 0.8125, 0.6379, 0.6346], ["O", 0.8155, 0.783, 0.1492], ["O", 0.6771, 0.3886, 0.1], ["O", 0.7294, 0.5404, 0.5166], ["Zr", 0.8864, 0.1506, 0.0578], ["Si", 0.6713, 0.2024, 0.4107], ["O", 0.4657, 0.4413, 0.1991], ["O", 0.9307, 0.4654, 0.9243], ["Si", 0.0067, 0.1431, 0.7105], ["Si", 0.0645, 0.4663, 0.8856], ["Si", 0.8511, 0.6689, 0.2166], ["Zr", 0.1628, 0.0835, 0.3457], ["O", 0.6779, 0.9311, 0.2628], ["Si", 0.9967, 0.8688, 0.7359], ["O", 0.6176, 0.8629, 0.7168], ["O", 0.7562, 0.6511, 0.314], ["Zr", 0.4952, 0.2888, 0.8389], ["Si", 0.7683, 0.1781, 0.798], ["Si", 0.1302, 0.2746, 0.0473], ["O", 0.385, 0.0521, 0.0876], ["Si", 0.3872, 0.9394, 0.4713], ["O", 0.9916, 0.1013, 0.3591], ["O", 0.7808, 0.1429, 0.9309], ["O", 0.1834, 0.034, 0.1868], ["O", 0.4229, 0.77, 0.6748], ["O", 0.3351, 0.5799, 0.0146], ["O", 0.5969, 0.5938, 0.1262], ["O", 0.0627, 0.8183, 0.8447], ["O", 0.9679, 0.6748, 0.2963], ["O", 0.5728, 0.5424, 0.357], ["O", 0.1704, 0.252, 0.3733], ["O", 0.6264, 0.3027, 0.4928], ["O", 0.0695, 0.8209, 0.6207], ["O", 0.0597, 0.4578, 0.3356], ["O", 0.0809, 0.6366, 0.4723], ["Zr", 0.2759, 0.0359, 0.811], ["O", 0.1115, 0.9305, 0.4475], ["O", 0.2131, 0.4041, 0.5826], ["Zr", 0.9695, 0.8221, 0.4397], ["O", 0.3082, 0.043, 0.4282], ["O", 0.9919, 0.007, 0.7465], ["O", 0.1822, 0.6403, 0.2688], ["O", 0.9495, 0.5637, 0.659], ["O", 0.8465, 0.0059, 0.1293], ["O", 0.429, 0.6033, 0.8104], ["O", 0.1025, 0.4151, 0.7631], ["O", 0.901, 0.2164, 0.7648], ["O", 0.2952, 0.8367, 0.5053], ["O", 0.5908, 0.0913, 0.4045], ["O", 0.8433, 0.7445, 0.5198], ["O", 0.4657, 0.5645, 0.5907], ["Si", 0.3945, 0.6386, 0.6811], ["Si", 0.1818, 0.8909, 0.5623], ["O", 0.2153, 0.9897, 0.9604], ["O", 0.2564, 0.412, 0.2436], ["O", 0.9956, 0.1583, 0.5738], ["O", 0.525, 0.4602, 0.946], ["Si", 0.3968, 0.5193, 0.9123], ["O", 0.9147, 0.6858, 0.9402], ["Si", 0.0783, 0.5952, 0.3397], ["Si", 0.9186, 0.1, 0.4731], ["Zr", 0.1235, 0.5408, 0.6202], ["Si", 0.8602, 0.5679, 0.9852], ["O", 0.4134, 0.6619, 0.2361], ["O", 0.7277, 0.5515, 0.949], ["O", 0.4204, 0.9507, 0.8056], ["O", 0.7694, 0.4351, 0.3098], ["Si", 0.6297, 0.4979, 0.0329], ["O", 0.2595, 0.2304, 0.0371], ["O", 0.3965, 0.2341, 0.213], ["Zr", 0.7511, 0.9285, 0.6331], ["Si", 0.3842, 0.1886, 0.0835], ["O", 0.7973, 0.1626, 0.4543]]}, "structure_after_r2scan": {"lattice_angstrom": [[11.556, 0.641, -0.018], [0.641, 11.95, -0.202], [-0.018, -0.202, 11.765]], "sites_fractional": [["Si", 0.1334, 0.3629, 0.2543], ["O", 0.8732, 0.8413, 0.7178], ["Zr", 0.2616, 0.6903, 0.1389], ["O", 0.7371, 0.075, 0.7194], ["O", 0.0727, 0.3457, 0.1312], ["Si", 0.5034, 0.8618, 0.6858], ["Si", 0.7515, 0.342, 0.2257], ["O", 0.0451, 0.1742, 0.996], ["O", 0.6654, 0.2694, 0.2917], ["O", 0.8963, 0.9023, 0.3125], ["O", 0.4218, 0.2839, 0.6829], ["Si", 0.3828, 0.3565, 0.2649], ["Zr", 0.2442, 0.3082, 0.7425], ["O", 0.6794, 0.9373, 0.468], ["O", 0.1409, 0.3528, 0.9187], ["O", 0.1387, 0.1748, 0.7446], ["O", 0.4708, 0.9455, 0.5803], ["O", 0.8738, 0.5746, 0.1269], ["O", 0.3804, 0.3591, 0.4003], ["Si", 0.5003, 0.5642, 0.2445], ["O", 0.3072, 0.8407, 0.1123], ["O", 0.3503, 0.4079, 0.8572], ["Si", 0.2775, 0.9707, 0.0869], ["Si", 0.7102, 0.5512, 0.3835], ["O", 0.6571, 0.271, 0.8038], ["O", 0.1068, 0.72, 0.0451], ["O", 0.8603, 0.2564, 0.1816], ["O", 0.899, 0.9797, 0.5263], ["O", 0.2285, 0.9641, 0.6616], ["O", 0.4834, 0.9243, 0.3593], ["Si", 0.8078, 0.9162, 0.2062], ["Zr", 0.4423, 0.3836, 0.5526], ["O", 0.3473, 0.1768, 0.827], ["O", 0.4882, 0.209, 0.0015], ["O", 0.1047, 0.5798, 0.8679], ["Si", 0.0457, 0.7018, 0.9272], ["Si", 0.603, 0.9852, 0.3637], ["O", 0.2511, 0.644, 0.6759], ["Zr", 0.8023, 0.6759, 0.6332], ["O", 0.8077, 0.7879, 0.1552], ["O", 0.6969, 0.3906, 0.1061], ["O", 0.7437, 0.57, 0.516], ["Zr", 0.8951, 0.1393, 0.0628], ["Si", 0.6558, 0.2187, 0.4171], ["O", 0.4709, 0.4367, 0.2134], ["O", 0.9331, 0.463, 0.9294], ["Si", 0.0106, 0.1373, 0.712], ["Si", 0.0557, 0.4569, 0.8649], ["Si", 0.8415, 0.6744, 0.2222], ["Zr", 0.1571, 0.0835, 0.3412], ["O", 0.6776, 0.9655, 0.2464], ["Si", 0.0054, 0.8705, 0.7333], ["O", 0.6458, 0.8236, 0.6816], ["O", 0.7403, 0.6565, 0.3092], ["Zr", 0.4924, 0.2766, 0.8519], ["Si", 0.7691, 0.1766, 0.8052], ["Si", 0.1301, 0.2683, 0.0266], ["O", 0.3932, 0.0389, 0.0979], ["Si", 0.3919, 0.9384, 0.4649], ["O", 0.9839, 0.1059, 0.3612], ["O", 0.7865, 0.1433, 0.937], ["O", 0.1836, 0.0262, 0.1837], ["O", 0.4427, 0.7483, 0.6713], ["O", 0.3271, 0.5675, 0.0295], ["O", 0.5817, 0.5888, 0.1353], ["O", 0.0613, 0.8009, 0.839], ["O", 0.9536, 0.679, 0.3096], ["O", 0.5715, 0.5513, 0.365], ["O", 0.1541, 0.2488, 0.3222], ["O", 0.5996, 0.3115, 0.508], ["O", 0.0817, 0.8256, 0.6148], ["O", 0.0568, 0.4649, 0.3245], ["O", 0.0852, 0.6305, 0.4752], ["Zr", 0.2929, 0.0251, 0.8082], ["O", 0.1139, 0.928, 0.4422], ["O", 0.2469, 0.4146, 0.6062], ["Zr", 0.9734, 0.8281, 0.4369], ["O", 0.2993, 0.0468, 0.4403], ["O", 0.0085, 0.0061, 0.7513], ["O", 0.1672, 0.6483, 0.2691], ["O", 0.9528, 0.6058, 0.6704], ["O", 0.8624, 0.9932, 0.1166], ["O", 0.4146, 0.6132, 0.8328], ["O", 0.0783, 0.4176, 0.7333], ["O", 0.8973, 0.2118, 0.7685], ["O", 0.311, 0.8356, 0.4909], ["O", 0.5736, 0.1185, 0.3951], ["O", 0.8401, 0.7737, 0.5165], ["O", 0.4585, 0.5327, 0.6234], ["Si", 0.3907, 0.6338, 0.6982], ["Si", 0.1911, 0.8894, 0.5553], ["O", 0.2335, 0.9846, 0.9551], ["O", 0.2552, 0.4086, 0.2232], ["O", 0.9952, 0.1549, 0.576], ["O", 0.5302, 0.4542, 0.9551], ["Si", 0.3979, 0.5177, 0.922], ["O", 0.9063, 0.6814, 0.9362], ["Si", 0.0741, 0.596, 0.341], ["Si", 0.913, 0.1056, 0.477], ["Zr", 0.1256, 0.5551, 0.6292], ["Si", 0.8571, 0.5724, 0.9896], ["O", 0.3939, 0.6572, 0.2513], ["O", 0.7227, 0.5556, 0.9616], ["O", 0.4488, 0.9349, 0.7953], ["O", 0.7801, 0.4406, 0.3181], ["Si", 0.6325, 0.4961, 0.0412], ["O", 0.2617, 0.2206, 0.0506], ["O", 0.4134, 0.2297, 0.2136], ["Zr", 0.7522, 0.9413, 0.6167], ["Si", 0.393, 0.1734, 0.0899], ["O", 0.7835, 0.1693, 0.4658]]}, "run_times": ["r²SCAN and HSE06 on the channel's crystal in our DFT code (8 atoms): 44 s on 16 vCPUs (Intel Xeon).", "melt, quench and vibrations of the glass with PET-MAD, 6 runs (111 atoms): 1,100 to 2,789 s each on 4 vCPUs (AMD EPYC, Intel Xeon).", "r²SCAN relaxation of the glass in our DFT code, 6 runs (111 atoms): 137 to 367 s each on 16 vCPUs (AMD EPYC, Intel Xeon).", "levels of the glass in our DFT code, once with HSE06 and twice with dielectric-dependent PBE0, 6 runs (111 atoms): 236 to 490 s each on 16 vCPUs (AMD EPYC, Intel Xeon).", "melt and quench of the insulator on the channel with PET-MAD, 10 runs (236 atoms): 626 to 1,889 s each on 16 vCPUs (AMD EPYC, Intel Xeon).", "r²SCAN relaxation of the stack in our DFT code, 10 runs (236 atoms): 250 to 776 s each on 16 vCPUs (AMD EPYC, Intel Xeon)."]}